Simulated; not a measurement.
{"formula": "TiV8W3", "space_group": "P3m1", "property": "optical response and colour of a metal", "method": {"name": "r²SCAN", "program": "dft", "known_error": "In our tests on 21 metals, its reflectance near 633 nm missed the measured one by 4 percentage points in the median, but by 19 to 28 in copper, TiN and AuAl₂, and in an earlier test by 38 in VN."}, "notes": ["The spectrum is that of independent particles, without local fields or spin–orbit coupling. The free electrons' damping isn't calculated, but taken as 0.1 eV. The transitions between bands are smeared by 0.1 eV, and their lifetimes, which would smooth peaks and dips, are left out.", "A reflectance is a flat surface's at normal incidence, and the colour is that of its mirror reflection in daylight. They and ε are means over polarisations. The film is free-standing and has that mean ε, and the sunlight is AM1.5G. The sphere is far smaller than the wavelength, and a value for a range is a mean over photon energy.", "The lowest plasmon is taken as the first energy at which ε₁ rises through zero with an ε₂ under 2, or under 5 if that zero is sharp. The strongest peak of energy loss can lie far higher. Over 8 eV ε₁ often grazes zero, so the plasmon can be many eV wide, and another zero could have counted. Its energy hasn't been tested against measurement."], "values": {"unscreened_plasma_energy_of_free_electrons_eV": 3.18, "least_unscreened_plasma_energy_over_polarisations_eV": 2.16, "polarisation_of_plasmon_and_onset": "across c", "lowest_plasmon_eV": 21.44, "interband_onset_eV": null, "reflectance_percent": {"450 nm": 60, "550 nm": 59, "633 nm": 61, "650 nm": 61}, "permittivity_at_633_nm": {"ε1": 4.4, "ε2": 36}, "interband_ε2": {"0.5 eV": 55, "0.75 eV": 46, "1 eV": 48, "1.25 eV": 45, "1.5 eV": 43, "2 eV": 35, "3 eV": 21, "5 eV": 16}, "colour_CIELAB": {"L*": 82, "a*": 1, "b*": 0, "C*": 1}, "sunlight_absorbed_by_an_opaque_piece_percent": 39, "daylight_through_a_10_nm_film_percent": 12, "width_of_hyperbolic_range_eV": 0.0, "absorption_of_a_small_sphere_in_water_um2_per_um3": {"400 to 700 nm": 9.1, "700 to 1350 nm": 2.8}, "mean_interband_ε2_from_800_to_2500_nm": 47}, "structure": {"cell": {"a": 4.956, "c": 8.001}, "sites": [["Ti", "1a", 0, 0, 0], ["V", "1b", "1/3", "2/3", 0.0621], ["V", "1b", "1/3", "2/3", 0.5623], ["V", "3d", 0.164, 0.836, 0.3142], ["V", "3d", 0.5028, 0.4972, 0.811], ["W", "1a", 0, 0, 0.6222], ["W", "1c", "2/3", "1/3", 0.1242], ["W", "1c", "2/3", "1/3", 0.5016]], "relaxed_in": "r²SCAN", "starting_structure": "a calculated one from the Alexandria database"}, "ground_state": {"method": "r²SCAN", "program": "dft", "energy_above_hull_meV_per_atom": 7, "magnetic_order": "none"}, "notes_on_the_results": {"notes": ["The free electrons' plasma energy is 3.18 eV (3.6 across c and 2.2 along c). The plasmon is given for light polarised across c, where the crystal conducts best. That polarisation's ε₁ first rises through zero at 0.45 eV, but with an ε₂ of 59 that is too damped to count as a plasmon. The lowest zero that is sharp, or has little loss, is the plasmon at 21.44 eV.", "Up to 8 eV, the mean ε₂ of the transitions between bands has a local peak of 26 at 4.5 eV. For light polarised across c, the ε₂ of the transitions between bands is already over 1 at 0.3 eV, the lowest energy that is looked at, so no onset is given. A clear window, in which it stays under 1 just above the plasmon, is looked for only where the plasmon lies under 5 eV.", "The absorption of a small sphere of it in water has no strong, clear peak between 0.5 and 5 eV, but rises to 26 μm² per μm³ by 5 eV. The sphere's plasmon needs ε₁ near −3.5 and a small ε₂.", "From 3.42 eV to 3.83 eV, ε₁ is negative for one polarisation and positive for another, and that is the widest of several such stretches. But to count as hyperbolic it has to be larger in size than ε₂ in both, and no such range is 0.05 eV wide. Within that stretch it comes nearest at 3.47 eV, where ε is 0.55 + 16i across c and −0.54 + 19i along c."]}, "run_times": {"this_property": ["r²SCAN single point with independent-particle optics (12 atoms, 450 k-points, 194 bands, k·p interpolation between the k-points): 3.6 min on 4 vCPUs (AMD EPYC)."]}}